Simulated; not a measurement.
{"formula": "CoAuSe2", "space_group": "R-3m", "property": "Seebeck coefficient against doping and temperature", "of": {"carriers": "holes"}, "method": {"name": "Boltzmann equation at a constant relaxation time, on HSE06's bands with spin–orbit coupling, as our own script fitted them to its levels and r²SCAN's", "program": "The DFT code and BoltzTraP2 26.3.1", "known_error": "In our tests on five undoped semimetals at 300 K, it had the wrong sign in two, and missed the measured coefficients by 8 to 79 μV/K, while it gave another, Fe₂VAl, a false gap of about 1 eV. In later tests with the DFT code on ScAs and WSi₂, whose bands overlap by over 1 eV, it had the right signs, and missed their small coefficients by up to 7 μV/K. Our only test on a doped crystal whose bands overlap by over 0.1 eV in r²SCAN was Cu₃SbSe₄, which is really a semiconductor, and there it missed measured coefficients by up to 370 μV/K."}, "notes": ["BoltzTraP2 interpolated the bands from 393 k-points that symmetry leaves distinct, and misses further points near the edges by about 1 meV.", "Each mass is that of one parabolic band with as many holes and the same conductivity or Seebeck coefficient. Those are of the holes alone, and count the undoped crystal's own among them.", "The values without an axis are for grains of all orientations side by side.", "While one sign of carrier conducts, the coefficient depends on how the relaxation time changes with energy, and not on its length. The second set of values has scattering in proportion to the density of states, which in doped crystals missed measurements by more, nearly always falling short, and sometimes had the wrong sign.", "Doping only moves the Fermi level in the static crystal's bands, which is crude at 10²¹ per cm³. Phonon drag and polarons are left out, and whether the crystal can be so doped or so heated isn't calculated."], "caution": "Some of these results are doubtful; see the notes after them.", "structure": {"cell": {"a": 3.539, "c": 21.808}, "sites": [["Co", "3a", 0, 0, 0], ["Au", "3b", 0, 0, 0.5], ["Se", "6c", 0, 0, 0.3885]], "relaxed_in": "r²SCAN", "starting_structure": "a calculated one, made by putting other elements into a structure from the Materials Project or the Crystallography Open Database and relaxing it with the learned potential PET-OMat"}, "values": {"net_doping_per_cm3": [1e+18, 1e+19, 1e+20, 1e+21], "seebeck_coefficient_microvolt_per_K": {"300 K": [369, 183, 58, null], "600 K": [53, 248, 112, null], "900 K": [-64, 66, 155, null]}, "seebeck_coefficient_with_scattering_by_density_of_states_microvolt_per_K": {"300 K": [314, 135, 26, null], "600 K": [284, 208, 59, null], "900 K": [189, 192, 90, null]}, "seebeck_coefficient_by_axis_microvolt_per_K": {"a": {"300 K": [369, 183, 57, null], "600 K": [113, 253, 112, null], "900 K": [-10, 108, 158, null]}, "c": {"300 K": [370, 184, 58, null], "600 K": [-87, 234, 110, null], "900 K": [-178, -37, 144, null]}}, "conductivity_over_relaxation_time_1e18_per_ohm_m_s": {"300 K": [0.071, 0.7, 5.9, null], "600 K": [0.21, 0.67, 5.6, null], "900 K": [1.2, 1.3, 5.4, null]}, "conductivity_over_relaxation_time_by_axis_1e18_per_ohm_m_s": {"a": {"300 K": [0.082, 0.8, 6.7, null], "600 K": [0.23, 0.75, 6.4, null], "900 K": [1.2, 1.4, 6.1, null]}, "c": {"300 K": [0.051, 0.49, 4.3, null], "600 K": [0.19, 0.49, 4.1, null], "900 K": [1.1, 1.1, 3.8, null]}}, "undoped_seebeck_coefficient_microvolt_per_K": {"300 K": -35, "600 K": -69, "900 K": -81}, "undoped_seebeck_coefficient_with_scattering_by_density_of_states_microvolt_per_K": {"300 K": 517, "600 K": 270, "900 K": 187}, "undoped_seebeck_coefficient_by_axis_microvolt_per_K": {"a": {"300 K": 81, "600 K": 1, "900 K": -26}, "c": {"300 K": -274, "600 K": -213, "900 K": -194}}, "undoped_conductivity_over_relaxation_time_1e18_per_ohm_m_s": {"300 K": 0.0023, "600 K": 0.2, "900 K": 1.2}, "undoped_conductivity_over_relaxation_time_by_axis_1e18_per_ohm_m_s": {"a": {"300 K": 0.0024, "600 K": 0.21, "900 K": 1.2}, "c": {"300 K": 0.0023, "600 K": 0.2, "900 K": 1.1}}, "undoped_carriers_of_each_sign_per_cm3": {"300 K": 1.7e+16, "600 K": 1.6e+18, "900 K": 1e+19}, "fermi_level_below_the_valence_band_top_eV": {"300 K": [-0.04, 0.03, 0.18, null], "600 K": [-0.11, -0.02, 0.16, null], "900 K": [-0.09, -0.05, 0.13, null]}, "conductivity_mass_in_electron_masses": {"300 K": [0.39, 0.4, 0.48, null], "600 K": [0.44, 0.44, 0.5, null], "900 K": [0.48, 0.49, 0.53, null]}, "seebeck_mass_in_electron_masses": {"300 K": [0.38, 0.38, 0.42, null], "600 K": [0.4, 0.4, 0.44, null], "900 K": [0.44, 0.44, 0.48, null]}, "highest_power_factor_over_relaxation_time_1e10_W_per_m_K2_s": {"300 K": 2.6, "600 K": 9.5, "900 K": 19}, "doping_at_that_power_factor_per_cm3": {"300 K": 7e+20, "600 K": 7e+20, "900 K": 8e+20}, "seebeck_coefficient_at_that_power_factor_microvolt_per_K": {"300 K": 30, "600 K": 57, "900 K": 79}, "with_a_coefficient_of_at_least_100_microvolt_per_K": {"highest_power_factor_over_relaxation_time_1e10_W_per_m_K2_s": {"300 K": 2.5, "600 K": 7.0, "900 K": 16}, "doping_at_that_power_factor_per_cm3": {"300 K": 2e+19, "600 K": 9e+19, "900 K": 4e+20}, "seebeck_coefficient_at_that_power_factor_microvolt_per_K": {"300 K": 135, "600 K": 120, "900 K": 101}}, "gap_of_these_bands_eV": 0.36}, "ground_state": {"method": "r²SCAN", "program": "dft", "energy_above_hull_meV_per_atom": 0, "magnetic_order": "none"}, "notes_on_the_results": {"notes": ["The bands are r²SCAN's, corrected by a fit to HSE06's own levels at 52 k-points. Near the edges the fit misses a point that is left out of it by about 4 meV, on average.", "The bands have a gap of 0.36 eV, against an overlap of 0.19 eV in r²SCAN with spin–orbit coupling.", "Within 0.3 eV of their top, the valence bands have maxima at the zone-boundary point k = (0, 0, 1.5) (one valley). Here k is in the reciprocal axes of the conventional cell. Valleys with a barrier of under 15 meV between them count as one.", "If the real crystal has a gap, even HSE06 may leave it too narrow or closed, since the structure was relaxed without one, which can move the bonds that set it.", "The undoped crystal's own electrons and holes change the coefficient by 10 μV/K or more up to 10¹⁹ per cm³ at 600 K and up to 10¹⁹ at 900 K, and the second set's often at heavier doping and lower temperature too. Those values, of which some even have their sign reversed, hang on the gap, and on giving electrons and holes the same relaxation time.", "The undoped values hang on the gap, and the coefficient above all on the assumption that electrons and holes have the same relaxation time. At 300, 600 and 900 K the two sets disagree even in its sign, so the bands alone don't settle it. At 300 K they hold only for a perfect crystal, since a real one's defects can outnumber so few carriers.", "A null Seebeck coefficient at one doping is where the Fermi level would lie over 0.5 eV beyond the gap, which wasn't calculated.", "The highest power factor is sought among the dopings of 10¹⁷ to 10²¹ per cm³ that give the coefficient the carriers' own sign, and leave the Fermi level within 0.5 eV of the gap. At 300, 600 and 900 K it is still rising at one of those limits. At 300, 600 and 900 K its coefficient is under 100 μV/K in size, so the carriers' own conduction of heat would leave a poor thermoelectric.", "The remaining notes are on the crystal's structure and ground state.", "The ground state's bands, in r²SCAN, touch or overlap only slightly, and that functional can close a real gap.", "Spin–orbit coupling takes the ground state's density of states at the Fermi level from 0.05 to 0.08 per eV per atom."]}, "run_times": {"this_property": ["r²SCAN+SOC single point with band energies, 5 runs (4 atoms, 722 k-points): from 7 s (bands at 66 k-points) to 26 s (bands at 107 k-points) on 16 vCPUs, summing to 58 s.", "r²SCAN+SOC single point with band energies, 3 runs (4 atoms, 722 k-points): from 28 s (bands at 9 k-points) to 37 s (bands at 11 k-points) on 4 vCPUs (Intel Xeon), summing to 94 s.", "Gaussian-process model of a hybrid's correction to the bands, 3 runs: 1 to 2 s each on 4 vCPUs (AMD EPYC), summing to 4 s.", "HSE06+SOC single point with band energies, 2 runs (4 atoms, 81 k-points, light settings): 30 s (bands at 22 k-points) and 39 s (bands at 18 k-points) on 16 vCPUs (AMD EPYC).", "BoltzTraP2, band interpolation and Boltzmann transport (4 atoms, 4 bands, 393 irreducible k-points): 5 s on 4 vCPUs (AMD EPYC).", "BoltzTraP2, band interpolation and search for valleys (4 atoms, 4 bands, 393 irreducible k-points): 4 s on 4 vCPUs (AMD EPYC).", "Together these used 41 vCPU-minutes."]}}